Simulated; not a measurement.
{"formula": "Bi3SbSe6", "space_group": "P2_1/m", "property": "band gap", "method": {"name": "HSE06, without phonons or spin–orbit coupling, but for the values that name the coupling", "program": "dft", "known_error": "In our tests on 56 compounds of Tl, Pb or Bi, HSE06 without spin–orbit coupling missed the measured gap by 0.5 eV on average, and was usually too wide."}, "notes": ["HSE06's band edges were sought on its k-mesh, at points where the ground state's bands lie at or near their edges, and where its own levels pointed to a narrower gap. So a place that symmetry doesn't fix is usually taken from those bands, and is only rough.", "The change that spin–orbit coupling makes to the gap is from HSE06 made self-consistent with it.", "In our tests on 16 gaps under 4 eV, HSE06 with the coupling was 0.2 eV narrower than measured on average, and it can be 1 eV narrower in an ionic crystal.", "Coordinates of k are in the reciprocal axes of the conventional cell.", "The remaining notes are on the crystal's structure and ground state.", "The ground state's band edges weren't searched for again with spin–orbit coupling, so its gap with that may be too wide. The ground state's two gaps alone don't show whether spin–orbit coupling has inverted the bands."], "structure": {"cell": {"a": 12.197, "b": 4.093, "c": 12.313, "beta": 107.94}, "sites": [["Bi", "2e", 0.0451, 0.25, 0.3364], ["Bi", "2e", 0.4246, 0.25, 0.8526], ["Bi", "2e", 0.6528, 0.25, 0.5692], ["Sb", "2e", 0.8157, 0.25, 0.0231], ["Se", "2e", 0.0349, 0.25, 0.8861], ["Se", "2e", 0.2344, 0.25, 0.2616], ["Se", "2e", 0.3906, 0.25, 0.0688], ["Se", "2e", 0.431, 0.25, 0.608], ["Se", "2e", 0.752, 0.25, 0.2088], ["Se", "2e", 0.8702, 0.25, 0.5069]], "relaxed_in": "r²SCAN+rVV10", "starting_structure": "a calculated one from the Alexandria database"}, "values": {"band_gap_eV": 1.15, "gap_type": "indirect", "valence_top_at": "near k = (0.48, 0.17, −0.36)", "conduction_bottom_at": "near k = (0.15, 0, 0.01)", "least_direct_gap_eV": 1.22, "least_direct_gap_at": "near k = (0.18, 0, 0)", "band_gap_with_spin_orbit_eV": 0.86, "least_direct_gap_with_spin_orbit_eV": 0.91}, "ground_state": {"method": "r²SCAN+rVV10", "program": "dft", "energy_above_hull_meV_per_atom": 24, "band_gap_eV": 0.9, "band_gap_with_spin_orbit_eV": 0.65, "magnetic_order": "none"}, "run_times": {"this_property": ["HSE06 single point with band energies, 2 runs (20 atoms, bands at 6 k-points): 51 s (18 k-points) and 53 s (36 k-points) on 32 vCPUs (AMD EPYC).", "HSE06 single point with band energies (20 atoms, 8 k-points, bands at 6 k-points): 54 s on 16 vCPUs (AMD EPYC).", "HSE06+SOC single point with band energies (20 atoms, 18 k-points, bands at 3 k-points): 36 min on 8 vCPUs (AMD EPYC).", "Together these used 6.0 vCPU-hours."]}}